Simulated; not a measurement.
{"series": "Binding of L, with a charge of −1, to give Hf(IV) with 5 × L, at a net charge of −1", "what_changes": "the ligand L", "about": "These values are gathered from the members' own records, and the series may have further members that aren't given here. A pair of members is compared in the methods that have both. The methods disagree on it if two put it in opposite orders, each by more than any stated margin, and it's otherwise too close to tell if one is within that margin. Signs are counted likewise. A percentage is null where the mean size is within the margin. Agreement between methods doesn't show that they're right.", "quantities": [{"quantity": "log₁₀ K of binding, with 12 outer waters", "methods_and_checks": ["Single points in def2-TZVPD and SMD water, with any CCSD(T) in a local approximation (DLPNO) and near its basis limit, on B3LYP-D4's structures and vibrations of the lowest forms that a learned potential proposed, at 25 °C. Any CCSD(T) has ωB97M-V's outer waters. All methods share their arrangements, which scatter by about 6 kJ/mol a solute, so small differences between members may be chance. Against 553 binding constants that were measured, or follow from measured constants, ωB97M-V's values with 12 outer waters were 2.5 powers of ten off on average (50% of their mean size), with a mean error of +1.8. The other methods' average misses were: PBE0-D3(BJ) 3.3, r²SCAN-D4 2.9, CCSD(T) 2.5 (on 131). Between like-charged cases that differ only in the ion or the ligand, the 2741 changes were off by 67% of their measured mean size, and 92% of the 1754 of a power of ten or more had the right sign. Within one oxidation state, the 2708 changes were off by 67% of their measured mean size, and 92% of the 1736 of a power of ten or more had the right sign. The check of ωB97M-V, whose marks were 2 powers of ten, 50% and 85%, was missed."], "members": [{"member": "chloride, as Cl⁻", "note": "[HfCl₄(H₂O)₂] + Cl⁻ ⇌ [HfCl₅(H₂O)]⁻ + H₂O.", "ωB97M-V": -4.0, "PBE0-D3(BJ)": -3.7, "r²SCAN-D4": -4.7, "CCSD(T)": -3.2}, {"member": "fluoride, as F⁻", "note": "[HfF₄(H₂O)₄] + F⁻ ⇌ [HfF₅(H₂O)₂]⁻ + 2 H₂O.", "ωB97M-V": 5.3, "PBE0-D3(BJ)": 6.5, "r²SCAN-D4": 5.1, "CCSD(T)": 7.6}], "agreement": {"margin": 0.5, "all methods": {"on_each_member's_sign": {"agree": 2, "disagree": 0}, "on_each_pair's_order": {"agree": 1, "disagree": 0}}, "PBE0-D3(BJ) against ωB97M-V": {"on_each_member's_sign": {"agree": 2, "disagree": 0}, "on_each_pair's_order": {"agree": 1, "disagree": 0}, "mean_difference": 0.75, "mean_absolute_difference_as_percent_of_the_mean_size": 16.1, "mean_absolute_difference_in_changes_between_members_as_percent_of_their_mean_size": 9.7}, "r²SCAN-D4 against ωB97M-V": {"on_each_member's_sign": {"agree": 2, "disagree": 0}, "on_each_pair's_order": {"agree": 1, "disagree": 0}, "mean_difference": -0.45, "mean_absolute_difference_as_percent_of_the_mean_size": 9.7, "mean_absolute_difference_in_changes_between_members_as_percent_of_their_mean_size": 5.4}, "CCSD(T) against ωB97M-V": {"on_each_member's_sign": {"agree": 2, "disagree": 0}, "on_each_pair's_order": {"agree": 1, "disagree": 0}, "mean_difference": 1.55, "mean_absolute_difference_as_percent_of_the_mean_size": 33.3, "mean_absolute_difference_in_changes_between_members_as_percent_of_their_mean_size": 16.1}}}, {"quantity": "log₁₀ K of binding, with no outer waters", "methods_and_checks": ["Single points in def2-TZVPD and SMD water, with any CCSD(T) in a local approximation (DLPNO) and near its basis limit, on B3LYP-D4's structures and vibrations of the lowest forms that a learned potential proposed, at 25 °C. Each species' form was chosen by ωB97M-V, allowing for outer waters, and so needn't be its lowest without them, or in another method. Against 553 binding constants that were measured, or follow from measured constants, ωB97M-V's values with no outer waters were 9.3 powers of ten off on average (185% of their mean size), with a mean error of +9.3. The other methods' average misses were: PBE0-D3(BJ) 10.0, r²SCAN-D4 10.1, LC-ωPBE-D3(BJ) 10.4, CCSD(T) 9.1 (on 188). Between like-charged cases that differ only in the ion or the ligand, the 2741 changes were off by 121% of their measured mean size, and 93% of the 1754 of a power of ten or more had the right sign. Within one oxidation state, the 2708 changes were off by 120% of their measured mean size, and 93% of the 1736 of a power of ten or more had the right sign. The check of ωB97M-V, whose marks were 2 powers of ten, 50% and 85%, was missed."], "members": [{"member": "chloride, as Cl⁻", "note": "[HfCl₄(H₂O)₂] + Cl⁻ ⇌ [HfCl₅(H₂O)]⁻ + H₂O.", "ωB97M-V": 7.1, "PBE0-D3(BJ)": 7.7, "r²SCAN-D4": 7.3, "LC-ωPBE-D3(BJ)": 7.7, "CCSD(T)": 7.9}, {"member": "fluoride, as F⁻", "note": "[HfF₄(H₂O)₄] + F⁻ ⇌ [HfF₅(H₂O)₂]⁻ + 2 H₂O.", "ωB97M-V": 20.0, "PBE0-D3(BJ)": 21.0, "r²SCAN-D4": 20.6, "LC-ωPBE-D3(BJ)": 20.7, "CCSD(T)": 22.3}], "agreement": {"margin": 0.5, "all methods": {"on_each_member's_sign": {"agree": 2, "disagree": 0}, "on_each_pair's_order": {"agree": 1, "disagree": 0}}, "PBE0-D3(BJ) against ωB97M-V": {"on_each_member's_sign": {"agree": 2, "disagree": 0}, "on_each_pair's_order": {"agree": 1, "disagree": 0}, "mean_difference": 0.8, "mean_absolute_difference_as_percent_of_the_mean_size": 5.9, "mean_absolute_difference_in_changes_between_members_as_percent_of_their_mean_size": 3.1}, "r²SCAN-D4 against ωB97M-V": {"on_each_member's_sign": {"agree": 2, "disagree": 0}, "on_each_pair's_order": {"agree": 1, "disagree": 0}, "mean_difference": 0.4, "mean_absolute_difference_as_percent_of_the_mean_size": 3.0, "mean_absolute_difference_in_changes_between_members_as_percent_of_their_mean_size": 3.1}, "LC-ωPBE-D3(BJ) against ωB97M-V": {"on_each_member's_sign": {"agree": 2, "disagree": 0}, "on_each_pair's_order": {"agree": 1, "disagree": 0}, "mean_difference": 0.65, "mean_absolute_difference_as_percent_of_the_mean_size": 4.8, "mean_absolute_difference_in_changes_between_members_as_percent_of_their_mean_size": 0.8}, "CCSD(T) against ωB97M-V": {"on_each_member's_sign": {"agree": 2, "disagree": 0}, "on_each_pair's_order": {"agree": 1, "disagree": 0}, "mean_difference": 1.55, "mean_absolute_difference_as_percent_of_the_mean_size": 11.4, "mean_absolute_difference_in_changes_between_members_as_percent_of_their_mean_size": 11.6}}}, {"quantity": "the product's shortest bond from the centre to that ligand, in Å", "methods_and_checks": ["B3LYP-D4 in C-PCM water, with no outer waters. Each species' form was chosen by ωB97M-V, allowing for outer waters, and so needn't be its lowest without them, or in another method."], "members": [{"member": "chloride, as Cl⁻", "note": "In [HfCl₅(H₂O)]⁻.", "B3LYP-D4": 2.427}, {"member": "fluoride, as F⁻", "note": "In [HfF₅(H₂O)₂]⁻.", "B3LYP-D4": 2.021}]}]}